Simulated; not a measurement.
{"formula": "ScMnFe4", "space_group": "F-43m", "property": "magnetic ground state among collinear orders", "method": {"name": "r²SCAN", "program": "dft", "known_error": "On metals of V to Ni other than oxides and halides in our tests, it told rightly whether a magnet has a net moment or is an antiferromagnet in 82 of 96, made strong magnets' net moments 14% too large on average, and gave moments to 13 of 22 that have no magnetic order. Its competing phases and elements may have used any of our builds. Put on one zero, their energies agreed within 0.13 meV per atom in nine of ten, but about one magnetic run in fifty ended in another state."}, "notes": ["The moments are spins alone, and a site's is that within a sphere whose radius is about 0.4 of its atom's shortest bond.", "Moments that are too large can reverse the polarisation's sign, as they do in iron.", "r²SCAN puts the magnetic metals Cr, Fe and Co too low in energy beside many of their compounds, so one that has been made can seem unstable, most of all where that element is among its competing phases.", "In our tests r²SCAN made most magnetic metals' net moments too large, a few by over half. A weak moment can be several times too large, and even a large one may not be real."], "caution": "Some of these results are doubtful; see the notes after them.", "structure": {"cell": {"a": 6.95}, "sites": [["Sc", "4a", 0, 0, 0], ["Mn", "4c", 0.25, 0.25, 0.25], ["Fe", "16e", 0.6249, 0.6249, 0.6249]], "relaxed_in": "r²SCAN", "starting_structure": "a calculated one from the Alexandria database"}, "values": {"magnetic_order": "ferrimagnetic", "kind_of_order_is_decided_in_this_method": true, "net_moment_μB_per_formula_unit": 12.94, "magnetisation_T": 1.8, "site_moments_μB": {"Sc": -0.52, "Mn": 3.84, "Fe": 2.63}, "spin_polarisation_at_fermi_level_percent": -74, "list_of_orders": [{"order": "parallel spins on Mn and Fe with Sc opposed", "energy_meV_per_magnetic_atom": 0}, {"order": "Fe opposed to Mn (spins opposed in none of the Fe–Fe pairs at 2.46 Å and all of the Fe–Mn pairs at 2.88 Å)", "energy_meV_per_magnetic_atom": 45}, {"order": "spins opposed in 1/3 of the Fe–Fe pairs at 2.46 Å and 1/3 of the Fe–Mn pairs at 2.88 Å", "energy_meV_per_magnetic_atom": 58}]}, "ground_state": {"method": "r²SCAN", "program": "dft", "energy_above_hull_meV_per_atom": 71}, "notes_on_the_results": {"notes": ["By their coarse meshes of k-points, the list's energies can be several meV off.", "The polarisation is averaged over about 0.1 eV, and is negative since it favours the minority spin.", "This is the lowest state found from 11 collinear starts. The list's distances and energies, per Mn or Fe atom, are from rougher runs with fewer k-points, on the structure relaxed from parallel spins. With the two compared states relaxed and with the full k-points, the best other state whose large spins aren't parallel lies 44 meV per Mn or Fe atom higher. The list leaves out further states, from +76 up."]}}